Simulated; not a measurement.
{"formula": "Ca3SiO5", "space_group": "R3m", "property": "phonon spectrum", "method": {"name": "harmonic phonons by finite displacements in r²SCAN", "program": "Our DFT code for the forces and phonopy 4.13 for the interpolation, with our own scripts for the force constants and sums", "known_error": "In our tests of r²SCAN, 11 of 136 crystals with a measured structure had an imaginary mode, and in 7 crystals whose lowest mode was at 20i to 73i cm⁻¹, VASP's lay within 9 cm⁻¹ of it."}, "notes": ["The force constants are from frozen waves at 4 distinct wavevectors, on a superlattice that is at least 14 Å across.", "The LO–TO splitting is from Born charges and ε∞ found by perturbation theory in our DFT code with r²SCAN.", "The optical frequencies at Γ are without the shift of the longitudinal modes.", "The zone's boundary is listed only where a wave doubles the cell.", "The dispersion's lines are in the reciprocal axes of the conventional cell, and run from Γ up to the wave that doubles the primitive cell. A point with * is interpolated, which is least sure for the lowest branches, and can make a real mode imaginary. At ζ = 0 the longitudinal modes have their shift for that direction.", "A negative frequency is an imaginary one.", "Wavevectors q are in the reciprocal axes of the conventional cell.", "The remaining notes are on the crystal's structure and ground state.", "The gap in r²SCAN is typically 20 to 30% too narrow, by our tests."], "caution": "Some of these results are doubtful; see the notes after them.", "structure": {"cell": {"a": 7.028, "c": 25.459}, "sites": [["Ca", "9b", 0.158, 0.842, 0], ["Ca", "9b", 0.1745, 0.8255, 0.5463], ["Ca", "9b", 0.1749, 0.8251, 0.7792], ["Si", "3a", 0, 0, 0.2274], ["Si", "3a", 0, 0, 0.4492], ["Si", "3a", 0, 0, 0.6609], ["O", "3a", 0, 0, 0.0656], ["O", "3a", 0, 0, 0.2909], ["O", "3a", 0, 0, 0.3862], ["O", "3a", 0, 0, 0.5955], ["O", "3a", 0, 0, 0.8141], ["O", "3a", 0, 0, 0.9413], ["O", "9b", 0.1256, 0.8744, 0.6833], ["O", "9b", 0.2061, 0.7939, 0.8747], ["O", "9b", 0.2084, 0.7916, 0.1393]], "relaxed_in": "r²SCAN", "starting_structure": "a calculated one from the Materials Project"}, "values": {"has_imaginary_modes": true, "most_imaginary_frequency_cm-1": -40, "most_imaginary_at": "q = (0, 1/2, 1)", "highest_frequency_cm-1": 1039, "optical_frequencies_at_gamma_cm-1": [39, 39, 53, 95, 95, 112, 115, 115, 119, 119, 144, 144, 153, 166, 172, 172, 181, 181, 184, 184, 190, 199, 199, 211, 211, 223, 230, 242, 252, 252, 252, 258, 271, 271, 272, 289, 294, 303, 303, 316, 316, 340, 340, 341, 356, 356, 359, 372, 373, 373, 396, 396, 434, 434, 439, 439, 441, 505, 512, 512, 527, 527, 532, 541, 547, 547, 810, 859, 885, 893, 915, 915, 920, 920, 941, 941, 946, 1037], "highest_longitudinal_frequency_at_gamma_cm-1": 1038, "frequencies_at_zone_boundary_cm-1": {"q = (0, 1/2, 1)": [-40, 64, 88, 93, 95, 108, 108, 115, 123, 126, 139, 143, 151, 152, 162, 176, 176, 180, 187, 189, 193, 194, 195, 205, 206, 210, 212, 222, 223, 236, 239, 243, 247, 256, 258, 260, 264, 270, 272, 292, 301, 301, 305, 307, 318, 340, 343, 354, 363, 372, 375, 382, 402, 403, 411, 426, 426, 428, 438, 465, 500, 512, 514, 521, 525, 532, 545, 546, 563, 812, 859, 886, 890, 914, 920, 926, 942, 946, 968, 977, 1028], "q = (0, 0, 3/2)": [-16, -16, 29, 70, 70, 79, 79, 104, 104, 120, 120, 125, 126, 142, 144, 144, 168, 168, 175, 175, 178, 186, 192, 192, 204, 204, 213, 213, 231, 231, 240, 250, 250, 250, 271, 271, 272, 288, 289, 303, 303, 316, 316, 342, 342, 342, 357, 357, 359, 361, 373, 373, 394, 394, 403, 426, 426, 444, 448, 448, 511, 512, 512, 523, 523, 532, 549, 549, 564, 817, 858, 887, 900, 916, 916, 919, 919, 942, 942, 992, 1039], "q = (1/2, 0, 1/2)": [39, 68, 74, 86, 95, 104, 113, 114, 120, 131, 140, 149, 154, 155, 157, 168, 173, 176, 176, 186, 190, 199, 201, 202, 204, 211, 217, 217, 230, 232, 236, 238, 253, 257, 261, 263, 266, 270, 279, 282, 288, 304, 307, 322, 324, 335, 345, 349, 363, 371, 378, 383, 394, 407, 414, 414, 429, 436, 436, 460, 506, 514, 516, 520, 522, 537, 542, 546, 564, 811, 860, 886, 890, 913, 921, 924, 945, 947, 954, 986, 1029]}, "dispersion_cm-1": {"(ζ, 0, 0)": {"ζ = 0": [0, 0, 0, 39, 41, 53, 95, 95, 112, 115, 119, 119, 120, 144, 145, 153, 166, 172, 174, 181, 182, 184, 190, 190, 199, 200, 211, 211, 223, 230, 242, 252, 252, 258, 266, 271, 272, 286, 289, 294, 303, 303, 316, 328, 340, 341, 350, 356, 356, 359, 372, 373, 395, 396, 422, 434, 436, 439, 441, 466, 505, 512, 523, 527, 531, 540, 541, 547, 564, 810, 859, 885, 893, 915, 916, 920, 938, 941, 946, 991, 1037], "ζ = 3/4*": [12, 44, 65, 80, 81, 96, 105, 108, 117, 124, 131, 132, 137, 143, 152, 155, 172, 175, 180, 181, 191, 193, 197, 199, 203, 206, 209, 211, 218, 233, 235, 244, 249, 258, 262, 266, 274, 277, 283, 295, 304, 305, 314, 316, 330, 338, 345, 349, 363, 371, 373, 389, 395, 396, 414, 431, 432, 436, 445, 455, 506, 513, 513, 518, 521, 536, 546, 548, 561, 813, 859, 886, 892, 914, 920, 921, 935, 943, 954, 986, 1033], "ζ = 3/2": [-40, 64, 88, 93, 95, 108, 108, 115, 123, 126, 139, 143, 151, 152, 162, 176, 176, 180, 187, 189, 193, 194, 195, 205, 206, 210, 212, 222, 223, 236, 239, 243, 247, 256, 258, 260, 264, 270, 272, 292, 301, 301, 305, 307, 318, 340, 343, 354, 363, 372, 375, 382, 402, 403, 411, 426, 426, 428, 438, 465, 500, 512, 514, 521, 525, 532, 545, 546, 563, 812, 859, 886, 890, 914, 920, 926, 942, 946, 968, 977, 1028]}, "(ζ, ζ, 0)": {"ζ = 0": [0, 0, 0, 39, 41, 53, 95, 95, 112, 115, 119, 119, 120, 144, 145, 153, 166, 172, 174, 181, 182, 184, 190, 190, 199, 200, 211, 211, 223, 230, 242, 252, 252, 258, 266, 271, 272, 286, 289, 294, 303, 303, 316, 328, 340, 341, 350, 356, 356, 359, 372, 373, 395, 396, 422, 434, 436, 439, 441, 466, 505, 512, 523, 527, 531, 540, 541, 547, 564, 810, 859, 885, 893, 915, 916, 920, 938, 941, 946, 991, 1037], "ζ = 1/3*": [22, 62, 87, 100, 112, 114, 119, 123, 126, 129, 139, 143, 148, 154, 167, 172, 172, 184, 185, 190, 193, 197, 198, 200, 204, 214, 217, 220, 223, 226, 233, 241, 245, 252, 261, 264, 270, 276, 281, 288, 292, 293, 304, 310, 312, 329, 352, 355, 363, 375, 380, 383, 401, 405, 415, 418, 426, 433, 441, 458, 503, 507, 512, 513, 526, 533, 542, 549, 569, 811, 859, 886, 889, 917, 921, 926, 941, 950, 962, 978, 1028], "ζ = 1/2": [-40, 64, 88, 93, 95, 108, 108, 115, 123, 126, 139, 143, 151, 152, 162, 176, 176, 180, 187, 189, 193, 194, 195, 205, 206, 210, 212, 222, 223, 236, 239, 243, 247, 256, 258, 260, 264, 270, 272, 292, 301, 301, 305, 307, 318, 340, 343, 354, 363, 372, 375, 382, 402, 403, 411, 426, 426, 428, 438, 465, 500, 512, 514, 521, 525, 532, 545, 546, 563, 812, 859, 886, 890, 914, 920, 926, 942, 946, 968, 977, 1028]}, "(0, 0, ζ)": {"ζ = 0": [0, 0, 0, 39, 39, 53, 95, 95, 112, 115, 115, 119, 119, 144, 144, 163, 172, 172, 181, 181, 184, 184, 190, 199, 199, 211, 211, 211, 229, 230, 243, 252, 252, 255, 263, 271, 271, 289, 294, 303, 303, 316, 316, 335, 340, 340, 356, 356, 359, 369, 373, 373, 393, 396, 396, 434, 434, 439, 439, 443, 512, 512, 523, 527, 527, 538, 547, 547, 548, 817, 859, 885, 901, 915, 915, 920, 920, 941, 941, 993, 1038], "ζ = 3/4*": [28, 28, 40, 40, 41, 72, 92, 92, 108, 108, 119, 120, 120, 142, 142, 158, 173, 173, 176, 176, 188, 190, 190, 201, 201, 203, 212, 212, 227, 231, 235, 251, 251, 258, 266, 271, 271, 289, 294, 303, 303, 316, 316, 337, 341, 341, 357, 357, 359, 364, 373, 373, 395, 395, 399, 429, 429, 443, 445, 445, 512, 512, 517, 525, 525, 533, 548, 548, 558, 817, 859, 886, 900, 915, 915, 919, 919, 941, 941, 992, 1038], "ζ = 3/2": [-16, -16, 29, 70, 70, 79, 79, 104, 104, 120, 120, 125, 126, 142, 144, 144, 168, 168, 175, 175, 178, 186, 192, 192, 204, 204, 213, 213, 231, 231, 240, 250, 250, 250, 271, 271, 272, 288, 289, 303, 303, 316, 316, 342, 342, 342, 357, 357, 359, 361, 373, 373, 394, 394, 403, 426, 426, 444, 448, 448, 511, 512, 512, 523, 523, 532, 549, 549, 564, 817, 858, 887, 900, 916, 916, 919, 919, 942, 942, 992, 1039]}}, "density_of_states": {"bin_width_cm-1": 100, "percent_of_modes": [6, 22, 21, 16, 8, 11, 0, 0, 5, 9, 1], "percent_imaginary": 0.5}, "mean_frequency_cm-1": null, "zero_point_energy_meV_per_atom": null, "vibrational_entropy_J_per_K_mol_atoms": null, "isochoric_heat_capacity_J_per_K_mol_atoms": null}, "ground_state": {"method": "r²SCAN", "program": "our DFT code", "energy_above_hull_meV_per_atom": 60, "magnetic_order": "none"}, "notes_on_the_results": {"notes": ["There are imaginary modes at 2 of the 4 wavevectors that were calculated. The lowest calculated mode is 40i cm⁻¹ at q = (0, 1/2, 1). It has 78% of its kinetic energy on O and 19% on Ca. O moves furthest. So the crystal would distort at 0 K, unless zero-point motion prevents it. Heat can make such a structure stable, which harmonic phonons can't show.", "The sums over the modes don't count as values, since they need every mode to be real. With every imaginary mode, which is 0.5% of all, taken as a real one of the same size, the sums over the zone give a mean frequency of 377 cm⁻¹, a zero-point energy of 70.0 meV per atom, and at 298 K an entropy of 20.2 and a heat capacity of 18.7 J/(K·mol of atoms). The lowest gap in the spectrum runs from 466 to 500 cm⁻¹.", "The remaining notes are on the crystal's structure and ground state.", "Another structure of this formula, one from the Materials Project in space group P-1, lies 44 meV per atom below the crystal."]}, "run_times": {"this_property": ["Our DFT code, r²SCAN single point (27 atoms, 32 k-points): 20 s on 4 vCPUs (AMD EPYC).", "Our DFT code, r²SCAN single point, 159 runs: from 8 s (27 atoms, 32 k-points) to 31 s (54 atoms, 16 k-points) on 16 vCPUs (AMD EPYC), summing to 46 min.", "Our DFT code, r²SCAN DFPT permittivity and Born charges with their ground state (27 atoms, 36 k-points, further k-points of its own for the field's response): 22 s on 16 vCPUs (AMD EPYC).", "phonopy, phonon spectrum and thermal properties from given force constants (27 atoms): 8 s on 4 vCPUs (AMD EPYC).", "phonopy, phonon density of states from given force constants (27 atoms): 4 s on 4 vCPUs (AMD EPYC).", "phonopy, phonon dispersion from given force constants (27 atoms): 2 s on 4 vCPUs (AMD EPYC).", "Together these used 12 vCPU-hours."]}}